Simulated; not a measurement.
{"formula": "NiPt9Cu2", "space_group": "P4/mmm", "property": "Bader charges", "method": {"name": "r²SCAN, with Bader's analysis of the density", "program": "our DFT code", "known_error": "In our tests on over 100 crystals, our DFT code's and VASP's mean charges of an element differed by 0.01 e in the median, and by about 0.3 e at most, in perchlorates, where our DFT code's match a calculation with all the electrons."}, "notes": ["A Bader charge is not an oxidation state: in a salt it's usually smaller, and in an alloy it also counts how the atoms share the space.", "Our own script averages the atoms' charges, and gives any maximum of the density on a bond between two like atoms of a non-metal or metalloid to those atoms.", "Electrons between the atoms, as in an electride, count as an atom's unless the density has a maximum there.", "The values leave out spin–orbit coupling.", "The remaining notes are on the crystal's structure and ground state.", "r²SCAN can give a metal moments that are too large, or that the real one lacks, and can choose the wrong order."], "values": {"mean_charges_e": {"Ni": 0.57, "Pt": -0.17, "Cu": 0.5}, "mean_basin_volumes_Å3": {"Ni": 9.8, "Pt": 15.9, "Cu": 9.9}}, "structure": {"cell": {"a": 3.861, "c": 11.576}, "sites": [["Ni", "1a", 0, 0, 0], ["Pt", "1c", 0.5, 0.5, 0], ["Pt", "2e", 0, 0.5, 0.5], ["Pt", "2h", 0.5, 0.5, 0.333], ["Pt", "4i", 0, 0.5, 0.1651], ["Cu", "2g", 0, 0, 0.3329]], "relaxed_in": "r²SCAN", "starting_structure": "a calculated one from the Alexandria database"}, "ground_state": {"method": "r²SCAN", "program": "our DFT code", "energy_above_hull_meV_per_atom": 8, "magnetic_order": "antiferromagnetic"}, "run_times": {"this_property": ["Our DFT code, r²SCAN single point with Bader charges (24 atoms, 243 k-points, spin-polarised): 47 s on 16 vCPUs (AMD EPYC)."]}}